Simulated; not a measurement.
{"formula": "Ca12AgZn6", "space_group": "Im-3", "property": "plasma frequency and Fermi velocity", "method": {"name": "r²SCAN", "program": "The DFT code and BoltzTraP2 26.3.1", "known_error": "In our tests on 28 metals, its plasma frequencies missed the measured ones by 13% in the median and were mostly too high, most of all in the magnets Fe and FeSn, at 1.7 and 2.6 times the measured."}, "notes": ["BoltzTraP2 interpolated the bands from 396 irreducible k-points. The sums over the Fermi surface are at 300 K, without spin–orbit coupling. The plasma frequency is Drude's, unscreened. All electrons are taken to have one mean free path λ, which isn't calculated. Correlations that make electrons heavier are left out.", "These are the figures of the magnetic order that is given, and can change much with that order."], "caution": "The crystal's structure or ground state is in some doubt; see the notes after the results.", "values": {"plasma_frequency_eV": 2.24, "rms_fermi_velocity_1e5_m_per_s": 2.68, "resistivity_times_mean_free_path_1e-16_ohm_m2": 29.8, "spin_polarisation_of_current_percent": 15}, "structure": {"cell": {"a": 10.481}, "sites": [["Ca", "24g", 0, 0.1843, 0.2937], ["Ag", "2a", 0, 0, 0], ["Zn", "12e", 0.1195, 0, 0.5]], "relaxed_in": "r²SCAN", "starting_structure": "a calculated one from the Alexandria database"}, "ground_state": {"method": "r²SCAN", "program": "dft", "energy_above_hull_meV_per_atom": 51, "magnetic_order": "ferrimagnetic"}, "notes_on_the_results": {"notes": ["The mean plasma frequency is 1.69 eV for the spin of the positive moments and 1.46 eV for the spin of the negative moments, which add in squares. In these sums the two spins have 0.46 and 0.34 states per eV and atom, with root-mean-square velocities of 2.68 and 2.68 × 10⁵ m/s. With one relaxation time, the current's spin polarisation is 15%, in favour of the spin of the positive moments.", "The remaining notes are on the crystal's structure and ground state.", "DFT often gives a metal weak moments that the real one lacks, so this one's may not be real."]}, "run_times": {"this_property": ["r²SCAN single point with band energies, 7 runs (19 atoms, 6×6×6 k-mesh, spin-polarised): from 49 s (bands at 35 k-points) to 3.5 min (bands at 396 k-points) on 16 vCPUs, summing to 14 min.", "BoltzTraP2, band interpolation and Boltzmann transport, 4 runs (19 atoms): from 3 s (18 bands, 11 irreducible k-points) to 7 s (23 bands, 396 irreducible k-points) on 4 vCPUs (AMD EPYC), summing to 19 s.", "Together these used 3.8 vCPU-hours."]}}